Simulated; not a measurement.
{"formula": "Rb2SrPbCl6", "space_group": "P2_1/c", "property": "relaxed structure and formation energy", "method": {"name": "r²SCAN+rVV10", "program": "dft"}, "notes": ["A learned potential took the relaxation's first steps, and DFT finished it. No distortion of lower symmetry was looked for, except any that an order of spins or orbitals brings, so the crystal may be unstable against one.", "The values with spin–orbit coupling rest on a further run, with no atom moved. All the others leave it out. In our tests on four compounds of Pb, formation energies lay 0.12 eV per atom below measured enthalpies on average without the coupling, and 0.03 below with it.", "The hull is built from a list of measured and predicted phases of these elements, in the same method. Most of those were relaxed by a learned potential and then loosely by DFT, which in a few left the potential's cell as it was.", "Without spin–orbit coupling, which lowers free atoms of Tl, Pb, Bi and Po, the cohesive energy is too high.", "A label such as Cl1 counts that element's sites, in the structure's order.", "The formation energy is relative to bcc Rb, fcc Sr (ferromagnetic in r²SCAN+rVV10, unlike the real metal; the moments lower that metal by about 8 meV per Sr atom), fcc Pb and Cl₂ molecules.", "Our list of phases has no other structure of this formula, so none was compared.", "Without spin–orbit coupling, the gap in r²SCAN+rVV10 of a halide of Tl or Pb is typically about 10% too narrow.", "With spin–orbit coupling a gap in r²SCAN+rVV10 is usually too narrow, so it needn't be nearer the real one than the gap without."], "structure": {"cell": {"a": 7.468, "b": 8.01, "c": 13.151, "beta": 124.21}, "sites": [["Rb", "4e", 0.2787, 0.0786, 0.7505], ["Sr", "2a", 0, 0, 0], ["Pb", "2d", 0.5, 0, 0.5], ["Cl", "4e", 0.1385, 0.0347, 0.25], ["Cl", "4e", 0.2435, 0.6965, 0.0563], ["Cl", "4e", 0.3674, 0.1947, 0.0557]], "relaxed_in": "r²SCAN+rVV10", "before_relaxation": {"source": "a calculated one from the Alexandria database", "space_group": "P2_1/c", "cell": {"a": 7.728, "b": 8.079, "c": 13.492, "beta": 124.7}, "sites": [["Rb", "4e", 0.2727, 0.0658, 0.7505], ["Sr", "2a", 0, 0, 0], ["Pb", "2d", 0.5, 0, 0.5], ["Cl", "4e", 0.1438, 0.0359, 0.2497], ["Cl", "4e", 0.2542, 0.7038, 0.0557], ["Cl", "4e", 0.3557, 0.2022, 0.0552]]}}, "values": {"formation_energy_eV_per_atom": -2.222, "energy_above_hull_meV_per_atom": 35, "cohesive_energy_eV_per_atom": 3.68, "band_gap_eV": 4.83, "gap_is_direct": false, "least_direct_gap_eV": 4.88, "density_g_per_cm3": 3.46, "volume_Å3_per_atom": 32.53, "magnetic_order": "none", "formation_energy_with_spin_orbit_eV_per_atom": -2.191, "band_gap_with_spin_orbit_eV": 3.96, "least_direct_gap_with_spin_orbit_eV": 4.01, "dimensions_of_bonding": 3, "is_polar": false, "nearest_neighbours_Å": {"Sr–Cl": 2.85, "Pb–Cl": 2.86, "Rb–Cl": 3.24}, "neighbours": {"Rb": "8 Cl at 3.24 to 3.83 Å [1 more Cl at 4.45 Å]", "Sr": "6 Cl (2 at 2.85 and 4 at 2.87 Å) [SrCl₆ octahedron]", "Pb": "6 Cl (2 at 2.86 and 4 at 2.88 Å) [PbCl₆ octahedron]", "Cl1": "1 Sr at 2.85 Å, 1 Pb at 2.86 Å and 2 Rb at 3.24 and 3.27 Å", "Cl2": "1 Sr at 2.87 Å, 1 Pb at 2.88 Å and 3 Rb (1 at 3.27, 1 at 3.50 and 1 at 3.83 Å)", "Cl3": "1 Sr at 2.87 Å, 1 Pb at 2.88 Å and 3 Rb (1 at 3.27, 1 at 3.49 and 1 at 3.80 Å)"}, "lowest_mixture_of_other_formulas": [{"formula": "RbSr2Cl5", "space_group": "P2_1/c", "share_of_atoms": 0.4, "formation_energy_eV_per_atom": -2.795, "structure_is_from": "the Materials Project"}, {"formula": "Rb3PbCl5", "space_group": "Pnma", "share_of_atoms": 0.36, "formation_energy_eV_per_atom": -2.031, "structure_is_from": "the Materials Project"}, {"formula": "RbPb2Cl5", "space_group": "P2_1/c", "share_of_atoms": 0.24, "formation_energy_eV_per_atom": -1.698, "structure_is_by_analogy": true}], "energy_above_that_mixture_meV_per_atom": 35}, "notes_on_the_results": {"notes": ["Through its 6 Cl, Sr shares corners with 6 Pb. Through its 6 Cl, Pb shares corners with 6 Sr. That count leaves out Rb.", "No moments survive from a start with parallel spins.", "The band gap is indirect, from the zone-boundary point k = (0, 0.5, 0.5) to the zone-boundary point k = (0.5, 0, 0). The least direct gap lies at the zone-boundary point k = (0.5, 0, 0). Here k is in the reciprocal axes of the conventional cell."], "on_the_method": {"known_error": "On compounds with a large volume per atom in our tests, it missed measured formation enthalpies by 0.06 eV per atom and volumes by 1.7% on average. Its competing phases and elements may have used any of our builds. Put on one zero, their energies agreed within 0.13 meV per atom in nine of ten, but about one magnetic run in fifty ended in another state."}}, "run_times": {"relaxation_and_ground_state": ["The learned potential PET-MAD, first guess at the structure, which DFT may not use (20 atoms): 14 s on 4 vCPUs (AMD EPYC).", "r²SCAN+rVV10 single point, 2 runs (20 atoms): 15 s (18 k-points, spin-polarised) and 25 s (72 k-points) on 16 vCPUs (Intel Xeon).", "r²SCAN+rVV10 single point (20 atoms, 12 k-points): 19 s on 4 vCPUs (Intel Xeon).", "r²SCAN+rVV10 relaxation (20 atoms, 18 k-points, 5 steps): 13 s on 16 vCPUs (Intel Xeon).", "r²SCAN+rVV10 single point with band energies, 3 runs (20 atoms, 18 k-points): from 10 s (bands at 11 k-points) to 32 s (bands at 70 k-points) on 16 vCPUs (Intel Xeon), summing to 60 s.", "r²SCAN+rVV10+SOC single point with band energies, 2 runs (20 atoms, 12 k-points): 21 s (bands at 11 k-points) and 36 s (with a search for the band edges over many further k-points) on 16 vCPUs (Intel Xeon).", "Together these used 48 vCPU-minutes."]}}